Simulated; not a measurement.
{"step": "AlCpCl2* → AlCl2* + (Cp)*", "abbreviations": {"Cp": "cyclopentadienyl, C5H5"}, "face": "NiAl(110)", "about": "Part of a network of reactions for the thermal atomic layer deposition of NiAl on itself. The slab was cut from the crystal at rev-vdW-DF2's lattice (a = 2.881 Å), and is 6.2 Å thick, with its lowest 50% of atoms held and Al and Ni outermost. In rev-vdW-DF2 it had the lowest surface energy of 8 endings of 5 low-index faces that aren't polar, each in its smallest cell, at chemical potentials midway between those of the film's equilibria with its two neighbouring solids. In rev-vdW-DF2's tests of this slab with Cl, CO and an adatom, a finer k-mesh than the energies' moved an energy of adsorption by up to 0.02 eV (1.2%), a wider cell (where the site was the same) by 0.01 eV (1.1%), and more held layers by 0.04 eV (2.9%), where the percentages are of those energies' mean size.", "method": "Plane-wave PAW DFT in our DFT code. rev-vdW-DF2 made the structures and vibrations, from starts that learned potentials proposed, and r²SCAN+rVV10, optB88-vdW and RPBE are single points on those structures. optB88-vdW is close kin to rev-vdW-DF2, so their agreement shows little, and RPBE has no dispersion, so it binds large fragments too weakly. A star marks what is adsorbed. Each fragment is alone in its cell on a clean face, where a film that grows is crowded and rough. Energies are electronic, with no zero-point energy unless they say so. The slab is Al32Ni32, with its lowest 32 atoms held, in a cell of 0.94 nm² by 22.5 Å, with a dipole correction. Its k-mesh is 2×2 shifted for structures and 3×3 for energies, which are extrapolated from a Gaussian smearing of 0.2 eV. Each energy had a search for lower electronic states. rev-vdW-DF2's also tested for a magnet, and the other methods have spin only where it found one. Wavenumbers are with the slab held still, so by the reduced mass the stretch of a bond to one of its atoms is too low, by up to about half where that atom is much the lighter. Reactants and products are each at their lowest found, and apart, from runs that aren't among those timed here. Free molecules and solids were relaxed in rev-vdW-DF2 too, in cells and meshes of their own, and each method has one cutoff for them and the slab. Atoms count as bonded within 1.22 times the sum of their covalent radii plus 0.1 Å, and hollows of different stacking aren't told apart.", "search": "The learned potential PET-MAD began 32 scans, and refined the lowest, which it also tried at 24 other places. Another learned potential climbed from 32 copies of the lowest tops. DFT tried 3 of the lowest paths, and a lower one may exist. Moves between sites and conformers are taken to be faster than the step. One calculator jumped between all these structures, which is the likely cause of any warning on its trajectory's energy.", "known_errors": ["Against 15 barriers of small molecules on Ru, Rh, Ir and NiAl, derived from measurements (three are those of functionals that match molecular beams, one of them RPBE), the mean absolute error was 0.41 eV (46% of the mean size) in rev-vdW-DF2, 0.50 (55%) in r²SCAN+rVV10, 0.35 (39%) in optB88-vdW and 0.16 (18%) in RPBE. On average rev-vdW-DF2 put the 7 from the gas 0.56 eV (77%) too low, the 5 splittings on the surface 0.29 eV (31%) too low and the 3 recombinations 0.28 eV (22%) too high. In rev-vdW-DF2, 29 differences between them of over 0.2 eV (0.87 on average) were 58% off, and 86% had the right sign. So rev-vdW-DF2 missed our pass mark (0.2 eV and 25%, with differences under 50% off and 85% right in sign). RPBE met it. Trends between faces are barely tested. No measured case had a halogen, a precursor or a large ligand, or was on Mo or a silicide.", "In all 26 whole reactions that were checked against tabulated enthalpies (of metal halides, carbonyls and RuO₄), all four methods put the way from the gaseous precursor to the film too far uphill, by a mean 1.6 to 1.9 eV a molecule (47% to 57% of the mean size). Their spread doesn't show this error, and how it's shared among the steps is unknown.", "A random 162 steps were searched again on PET-MAD alone, about three times as hard and from another seed. In rev-vdW-DF2 its top was over 0.1 eV lower (about 14% of a typical barrier) in 24, and that much higher in 11. Only 10 of the lower ones were converged saddles that lead to the products, and those were at most 0.5 eV lower.", "As a test of the program alone, VASP made r²SCAN+rVV10 single points on the same structures for 1099 steps of smaller fragments without spin. Its barriers differed from our DFT code's by a mean 0.004 eV (0.6% of their mean size), and by at most 0.03."], "outcome": "The top is a saddle that was converged on DFT's forces, with a negative curvature along its mode. DFT relaxations from its two sides gave the structures before and after it. Those could stop at 0.05 eV/Å, so either may be a shelf and no true minimum.", "top_above_the_reactants_eV": {"rev-vdW-DF2": 0.23, "r²SCAN+rVV10": -0.01, "optB88-vdW": 0.44, "RPBE": 0.55, "range": "0.56 eV, 182% of their mean size (0.45 eV without RPBE)"}, "top_above_the_free_molecule_eV": {"rev-vdW-DF2": -1.43, "r²SCAN+rVV10": -1.7, "optB88-vdW": -1.33, "RPBE": 0.24, "range": "1.94 eV, 165% of their mean size (0.37 eV without RPBE)", "signs": "differ, but only by RPBE's"}, "reaction_energy_eV": {"rev-vdW-DF2": 0.0, "r²SCAN+rVV10": -0.24, "optB88-vdW": 0.22, "RPBE": 0.22, "range": "0.46 eV, 271% of their mean size (0.46 eV without RPBE)", "signs": "differ"}, "rates": {"about": "By transition-state theory, at kT/h over the highest in free energy of the top and the two sides, with no tunnelling, diffusion or count of equivalent paths. Where two fragments meet, a constant is per site, and is to be multiplied by both coverages. The adsorbate's atoms vibrate harmonically on a rigid slab, with imaginary modes and those under 50 cm⁻¹ raised to that, which understates the entropy of what is loosely bound.", "°C": [200, 300, 400], "forward": {"rev-vdW-DF2_zero_point_change_to_the_top_eV": -0.04, "rev-vdW-DF2_prefactor_over_the_top_at_300_°C_per_s": "4.3e+11", "log10_rate_constant_per_s": {"rev-vdW-DF2": [9.6, 10.0, 10.2], "r²SCAN+rVV10": [12.2, 12.1, 12.0], "optB88-vdW": [7.4, 8.2, 8.7], "RPBE": [6.2, 7.2, 7.8], "range": [6.0, 4.9, 4.2], "range_without_RPBE": [4.8, 3.9, 3.3]}}, "backward": {"rev-vdW-DF2_zero_point_change_to_the_top_eV": 0.0, "rev-vdW-DF2_prefactor_over_the_top_at_300_°C_per_s": "1.2e+12", "log10_rate_constant_per_s": {"rev-vdW-DF2": [9.6, 10.0, 10.3], "r²SCAN+rVV10": [9.7, 10.1, 10.4], "optB88-vdW": [9.8, 10.2, 10.5], "RPBE": [8.6, 9.2, 9.6], "range": [1.2, 1.0, 0.9], "range_without_RPBE": [0.2, 0.2, 0.2]}}, "from_the_gas": {"about": "Of an ideal gas that is trapped at every collision, and then either leaves or takes this step, on 15 sites a nm².", "collisions_per_site_and_s_at_10_Pa": [6300.0, 5700.0, 5300.0], "log10_chance_per_collision": {"rev-vdW-DF2": [0.0, 0.0, 0.0], "r²SCAN+rVV10": [0.0, 0.0, 0.0], "optB88-vdW": [0.0, 0.0, 0.0], "RPBE": [-8.2, -7.7, -7.3], "range": [8.2, 7.7, 7.3], "range_without_RPBE": [0.0, 0.0, 0.0]}}}, "in_rev-vdW-DF2": {"apart": {"AlCpCl2*": "Al to 2 Al and 1 Ni; Cl to 1 Al (×2)", "AlCl2*": "Al to 2 Al and 2 Ni; Cl to 1 Al", "(Cp)*": "C to 1 Ni (×2); C to 1 Al; C to 1 Al and 1 Ni (×2)"}, "along_the_path": {"before": {"eV_against_the_top_on_the_structures_mesh": -0.04, "parting_Al1–C8_Å": 2.27, "bonded": "Al to 2 Al and 2 Ni; C to 1 Al and 1 Ni (×2); C to 1 Ni (×2); C to 1 Al"}, "top": {"eV_against_the_top_on_the_structures_mesh": 0.0, "parting_Al1–C8_Å": 2.75, "bonded": "Al to 2 Al and 1 Ni; C to 1 Al and 1 Ni (×2); C to 1 Ni (×2); C to 1 Al"}, "after": {"eV_against_the_top_on_the_structures_mesh": -0.27, "parting_Al1–C8_Å": 3.88, "bonded": "Al to 2 Al and 2 Ni; C to 1 Al and 1 Ni (×2); C to 1 Ni (×2); C to 1 Al"}}, "at_the_top": {"bonds_to_the_slab_Å": {"Al1–Ni(s)": [2.28], "Al1–Al(s)": [2.9, 3.09], "C2–Ni(s)": [2.15], "C2–Al(s)": [2.48], "C4–Ni(s)": [2.19], "C4–Al(s)": [2.42], "C6–Ni(s)": [2.11], "C8–Al(s)": [2.16], "C10–Ni(s)": [2.13]}, "own_bonds_Å": {"C2–C4": 1.49, "C4–C6": 1.44, "C6–C8": 1.48, "C2–C10": 1.44, "C8–C10": 1.48, "Al1–Cl12": 2.16, "Al1–Cl13": 2.16}, "bader_charge_e": -0.6, "bader_charges_e": {"Al1": 2.05, "C2": -0.24, "C4": -0.28, "C6": -0.13, "C8": -0.52, "C10": -0.14, "Cl12": -0.81, "Cl13": -0.82}, "work_function_eV": {"clean": 4.89, "with_it": 4.92}, "d_band_centre_of_the_bonded_atoms_when_clean_eV": -1.53, "largest_move_of_a_slab_atom_Å": 0.24, "wavenumbers_cm-1": "44i 34 55 77 84 113 128 156 177 220 221 290 312 457 473 543 547 739 742 777 790 795 892 896 922 941 976 1034 1035 1198 1229 1264 1322 1335 2962 3051 3061 3087 3100", "structure_Å": "Al1 0.00 0.00 2.02; C2 4.93 -1.33 1.88; H3 5.93 -1.30 2.32; C4 4.12 -2.57 1.88; H5 4.51 -3.50 2.31; C6 2.74 -2.20 2.02; H7 2.00 -2.86 2.48; C8 2.64 -0.73 2.13; H9 2.11 -0.33 3.01; C10 4.03 -0.22 1.99; H11 4.32 0.74 2.42; Cl12 -0.47 -1.60 3.38; Cl13 0.18 1.82 3.16; Al(s) -1.17 2.01 -0.01; Al(s) 2.13 -0.34 0.07; Ni(s) -0.33 -0.32 -0.21; Al(s) 5.54 -2.74 -0.07; Ni(s) 4.77 -0.30 0.00; Ni(s) 3.01 -2.83 0.02"}}, "notes": ["No barrier was sought between the gas and its adsorbed state."], "run_times": ["a search for a fragment's poses with the learned potential PET-MAD (77 atoms): 666 s on 16 vCPUs (AMD EPYC).", "a search for a step's saddles with the learned potential PET-MAD (77 atoms): 714 s on 16 vCPUs (AMD EPYC).", "rev-vdW-DF2 search for a saddle and its ends in our DFT code, with the learned potential PET-MAD choosing the steps, 2 runs (77 atoms): 324 to 423 s each on 16 vCPUs (AMD EPYC).", "rev-vdW-DF2 relaxation of a slab in our DFT code (64 atoms): 23 s on 16 vCPUs (AMD EPYC).", "rev-vdW-DF2 single point on a slab in our DFT code, with a search for lower electronic states, 3 runs (64 to 77 atoms): 11 to 159 s each on 16 vCPUs (AMD EPYC).", "r²SCAN+rVV10 single point on a slab in our DFT code, with a search for lower electronic states, 2 runs (64 to 77 atoms): 71 to 107 s each on 16 vCPUs (AMD EPYC).", "optB88-vdW single point on a slab in our DFT code, with a search for lower electronic states, 2 runs (64 to 77 atoms): 18 to 33 s each on 16 vCPUs (AMD EPYC).", "RPBE single point on a slab in our DFT code, with a search for lower electronic states, 2 runs (64 to 77 atoms): 17 to 30 s each on 16 vCPUs (AMD EPYC).", "searches for saddles and their ends with a learned potential, and not DFT (77 atoms): 19 s on one shared H100.", "rev-vdW-DF2 force constants of an adsorbate by finite differences in our DFT code, 3 runs (77 atoms): 268 to 331 s each on 16 vCPUs (AMD EPYC)."]}